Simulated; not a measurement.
{"formula": "Cs2CdZn2O4", "space_group": "C2/m", "property": "effective masses", "method": {"name": "r²SCAN without spin–orbit coupling or phonons, as the bare bands' conductivity masses, averaged over each edge's carriers at 300 K", "program": "The DFT code and BoltzTraP2 26.3.1", "known_error": "In our tests against HSE06 with spin–orbit coupling, r²SCAN's mean masses were 8% off for the electrons of 12 semiconductors and 13% off for the holes of nine, which were mostly too light."}, "notes": ["A carrier's mass is the harmonic mean over directions.", "The distance to the next band is the least at one k-point, among the states within 0.1 eV of the edge.", "Coordinates of k are in the reciprocal axes of the conventional cell.", "The remaining notes are on the crystal's structure and ground state.", "The gap of an oxide of Zn, Cd, In or tetravalent Sn in r²SCAN is often half the real one."], "values": {"electron_mass_mₑ": 0.36, "electron_masses_by_direction_mₑ": {"along b": 0.34, "along a": 0.38, "normal to the ab plane": 0.38}, "electron_density_of_states_mass_mₑ": 0.36, "effective_density_of_conduction_states_at_300_K_per_cm3": 5.3e+18, "conduction_bottom_at": "Γ", "distance_to_the_next_conduction_band_eV": 2.15, "hole_mass_mₑ": 2.5, "hole_masses_by_direction_mₑ": {"along b": 0.92, "at 2° from c": 14, "at 2° from the normal to the bc plane": 44}, "hole_density_of_states_mass_mₑ": 4.8, "effective_density_of_valence_states_at_300_K_per_cm3": 2.6e+20, "valence_top_at": "zone-boundary point k = (1, 0, −0.5)", "distance_to_the_next_valence_band_eV": 0.34}, "structure": {"cell": {"a": 14.138, "b": 3.475, "c": 6.662, "beta": 106.36}, "sites": [["Cs", "4i", 0.1293, 0, 0.5308], ["Cd", "2a", 0, 0, 0], ["Zn", "4i", 0.3271, 0, 1.0034], ["O", "4i", 0.2121, 0, 0.1441], ["O", "4i", 0.461, 0, 0.1875]], "relaxed_in": "r²SCAN", "starting_structure": "a calculated one from the Alexandria database"}, "ground_state": {"method": "r²SCAN", "program": "dft", "energy_above_hull_meV_per_atom": 19, "magnetic_order": "none"}, "run_times": {"this_property": ["r²SCAN single point with band energies (9 atoms, 64 k-points, bands at 112 k-points): 26 s on 4 vCPUs (Intel Xeon).", "r²SCAN single point with band energies, 4 runs (9 atoms, 64 k-points): from 8 s (bands at 257 k-points) to 17 s (bands at 320 k-points) on 16 vCPUs (Intel Xeon), summing to 47 s.", "BoltzTraP2, band interpolation and Boltzmann transport (9 atoms, 3 bands, 598 irreducible k-points): 7 s on 4 vCPUs (AMD EPYC).", "Together these used 15 vCPU-minutes."]}}